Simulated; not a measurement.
{"formula": "Ba2Mn2O5", "space_group": "Pbam", "property": "effective masses", "method": {"name": "r²SCAN+U without spin–orbit coupling or phonons, as the bare bands' conductivity masses, averaged over each edge's carriers at 300 K", "program": "The DFT code and BoltzTraP2 26.3.1"}, "notes": ["A carrier's mass is the harmonic mean over directions.", "The distance to the next band is the least at one k-point, among the states within 0.1 eV of the edge.", "The moments are held in their order, which a real crystal may have lost at 300 K. Another order, even of nearly the same energy, can halve or double a heavy mass.", "These masses can depend strongly on the U, and with the same U two codes differed by a quarter in one of our tests. Real carriers in such a crystal may hop as small polarons, which are left out.", "The remaining notes are on the crystal's structure and ground state.", "In our tests on oxides, the gap in r²SCAN with a U missed measured ones by 0.5 eV on average, and was about as often too wide as too narrow.", "r²SCAN+U can choose the wrong magnetic order, or give one to a crystal that really has none."], "caution": "Some of these results are doubtful; see the notes after them.", "structure": {"cell": {"a": 5.757, "b": 11.357, "c": 3.884}, "sites": [["Ba", "4g", 0.2431, 0.1316, 0], ["Mn", "4h", 0.2288, 0.872, 0.5], ["O", "2b", 0, 0, 0.5], ["O", "4g", 0.2373, 0.3887, 0], ["O", "4h", 0.0193, 0.2642, 0.5]], "relaxed_in": "r²SCAN+U (U = 1.7 eV on Mn)", "starting_structure": "a guess, made by putting other elements into another crystal's structure, and relaxing or resizing it with learned potentials"}, "values": {"electron_mass_mₑ": 1.5, "electron_masses_by_direction_mₑ": {"along c": 0.65, "along a": 4.5, "along b": 5.0}, "electron_density_of_states_mass_mₑ": 3.5, "effective_density_of_conduction_states_at_300_K_per_cm3": 1.6e+20, "distance_to_the_next_conduction_band_of_its_spin_eV": 0.0, "hole_mass_mₑ": 3.2, "hole_masses_by_direction_mₑ": {"along a": 2.1, "along c": 4.2, "along b": 4.3}, "hole_density_of_states_mass_mₑ": 4.6, "effective_density_of_valence_states_at_300_K_per_cm3": 2.5e+20, "distance_to_the_next_valence_band_of_its_spin_eV": 0.0}, "ground_state": {"method": "r²SCAN+U", "program": "dft", "energy_above_hull_meV_per_atom": 22, "magnetic_order": "antiferromagnetic"}, "notes_on_the_results": {"notes": ["The magnetic cell is twice as large as the crystal's primitive cell. That folds the bands, so the next band can be the same one, brought from another wavevector.", "The remaining notes are on the crystal's structure and ground state.", "The crystal lies 22 meV per atom above another structure of this formula, one from our own calculations in space group Ama2.", "In rougher runs, whose k-points may differ, another magnetic order has nearly the lowest one's energy, and a gap in r²SCAN+U that is about 1.0 eV narrower."], "on_the_method": {"known_error": "We have no test on magnets or on bands as narrow as its holes', whose masses depend strongly on the functional and the U, and whose real carriers often hop as small polarons."}}, "run_times": {"this_property": ["r²SCAN+U single point with band energies, 8 runs (36 atoms, 80 k-points, spin-polarised): from 24 s (bands at 2 k-points) to 2.2 min (bands at 249 k-points) on 16 vCPUs (AMD EPYC), summing to 12 min.", "BoltzTraP2, band interpolation and Boltzmann transport (36 atoms, 28 bands, 413 irreducible k-points): 9 s on 4 vCPUs (Intel Xeon).", "Together these used 3.3 vCPU-hours."]}}